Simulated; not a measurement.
{"formula": "Zr5Si3", "space_group": "I4/mcm", "property": "plasma frequency and Fermi velocity", "method": {"name": "r²SCAN", "program": "The DFT code and BoltzTraP2 26.3.1", "known_error": "In our tests on 28 metals, its plasma frequencies missed the measured ones by 13% in the median and were mostly too high, most of all in the magnets Fe and FeSn, at 1.7 and 2.6 times the measured."}, "notes": ["BoltzTraP2 interpolated the bands from 180 irreducible k-points. The sums over the Fermi surface are at 300 K, without spin–orbit coupling. The plasma frequency is Drude's, unscreened. All electrons are taken to have one mean free path λ, which isn't calculated. Correlations that make electrons heavier are left out."], "caution": "The crystal's structure or ground state is in some doubt; see the notes after the results.", "structure": {"cell": {"a": 6.999, "c": 12.485}, "sites": [["Zr", "4c", 0, 0, 0], ["Zr", "16l", 0.1663, 0.6663, 0.1473], ["Si", "4a", 0, 0, 0.25], ["Si", "8h", 0.3731, 0.8731, 0]], "relaxed_in": "r²SCAN", "starting_structure": "a calculated one from the Alexandria database"}, "values": {"plasma_frequency_eV": 2.3, "rms_fermi_velocity_1e5_m_per_s": 2.23, "resistivity_times_mean_free_path_1e-16_ohm_m2": 22.5, "lowest_plasma_frequency_eV": 2.06, "highest_plasma_frequency_eV": 2.4, "resistivity_times_mean_free_path_along_best_axis_1e-16_ohm_m2": 21.4, "resistivity_times_mean_free_path_along_worst_axis_1e-16_ohm_m2": 24.9}, "ground_state": {"method": "r²SCAN", "program": "dft", "energy_above_hull_meV_per_atom": 55, "magnetic_order": "none"}, "notes_on_the_results": {"notes": ["The plasma frequency is 2.40 eV in the ab plane and 2.06 along c, with a root mean square of 2.30. On their own k-mesh, these sums have 0.78 states per eV and atom at the Fermi level.", "The resistivity times λ is 21.4 × 10⁻¹⁶ Ω m² in the ab plane and 24.9 along c, with a harmonic mean of 22.5.", "The remaining notes are on the crystal's structure and ground state.", "Another structure of this formula, a measured one (COD 1540890) in space group P6_3/mcm, lies 32 meV per atom below the crystal."]}, "run_times": {"this_property": ["r²SCAN single point with band energies, 5 runs (16 atoms, 144 k-points): from 9 s (bands at 30 k-points) to 29 s (bands at 320 k-points) on 16 vCPUs (AMD EPYC), summing to 97 s.", "BoltzTraP2, band interpolation and Boltzmann transport, 3 runs (16 atoms, 10 bands): from 4 s (30 irreducible k-points) to 4 s (180 irreducible k-points) on 4 vCPUs (AMD EPYC), summing to 12 s.", "Together these used 27 vCPU-minutes."]}}